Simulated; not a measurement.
{"formula": "SrAg3In", "space_group": "Cm", "property": "optical response and colour of a metal", "method": {"name": "r²SCAN", "program": "dft", "known_error": "In our tests on 21 metals, its reflectance near 633 nm missed the measured one by 4 percentage points in the median, but by 19 to 28 in copper, TiN and AuAl₂, and in an earlier test by 38 in VN."}, "notes": ["The spectrum is that of independent particles, without local fields or spin–orbit coupling. The free electrons' damping isn't calculated, but taken as 0.1 eV. The transitions between bands are smeared by 0.1 eV, and their lifetimes, which would smooth peaks and dips, are left out.", "A reflectance is a flat surface's at normal incidence, and the colour is that of its mirror reflection in daylight. They and ε are means over polarisations. The film is free-standing and has that mean ε, and the sunlight is AM1.5G. The sphere is far smaller than the wavelength, and a value for a range is a mean over photon energy.", "r²SCAN puts the filled d bands of Ag too high, so any transitions from them begin too low, in a true metal by some tenths of an eV.", "The lowest plasmon is taken as the first energy at which ε₁ rises through zero with an ε₂ under 2, or under 5 if that zero is sharp. The strongest peak of energy loss can lie far higher. Over 8 eV ε₁ often grazes zero, so the plasmon can be many eV wide, and another zero could have counted. Its energy hasn't been tested against measurement."], "structure": {"cell": {"a": 11.273, "b": 4.779, "c": 5.207, "beta": 119.72}, "sites": [["Sr", "2a", 0, 0, 0], ["Ag", "2a", 0.2605, 0, 0.6982], ["Ag", "2a", 0.6385, 0, 0.7318], ["Ag", "2a", 0.738, 0, 0.3371], ["In", "2a", 0.3636, 0, 0.3076]], "relaxed_in": "r²SCAN", "starting_structure": "a calculated one from the Alexandria database"}, "values": {"unscreened_plasma_energy_of_free_electrons_eV": 4.39, "least_unscreened_plasma_energy_over_polarisations_eV": 3.62, "polarisation_of_plasmon_and_onset": "in the direction in which the crystal conducts best", "lowest_plasmon_eV": 8.2, "interband_onset_eV": null, "reflectance_percent": {"450 nm": 65, "550 nm": 71, "633 nm": 74, "650 nm": 74}, "permittivity_at_633_nm": {"ε1": -15, "ε2": 14}, "interband_ε2": {"0.5 eV": 56, "0.75 eV": 52, "1 eV": 43, "1.25 eV": 39, "1.5 eV": 27, "2 eV": 13, "3 eV": 5.1, "5 eV": 3.8}, "plasmonic_quality_−ε1/ε2_at_633_nm": 1.1, "colour_CIELAB": {"L*": 87, "a*": 1, "b*": 5, "C*": 5}, "sunlight_absorbed_by_an_opaque_piece_percent": 30, "daylight_through_a_10_nm_film_percent": 34, "width_of_hyperbolic_range_eV": 0.0, "absorption_of_a_small_sphere_in_water_um2_per_um3": {"400 to 700 nm": 25, "700 to 1350 nm": 4.0}, "mean_interband_ε2_from_800_to_2500_nm": 44}, "ground_state": {"method": "r²SCAN", "program": "dft", "energy_above_hull_meV_per_atom": 66, "magnetic_order": "none"}, "notes_on_the_results": {"notes": ["The free electrons' plasma energy is 4.39 eV (5.2 along b, 4.3 at 8° from c and 3.6 nearly perpendicular to the bc plane). The plasmon is given for light polarised in the direction in which the crystal conducts best. With the transitions between bands, the lowest plasmon lies at 8.20 eV, where that polarisation's ε₁ rises through zero and ε₂, with the free electrons' part, is 1.5.", "Up to 8 eV, the mean ε₂ of the transitions between bands has a local peak of 62 at 0.6 eV. For light polarised in the direction in which the crystal conducts best, the ε₂ of the transitions between bands is already over 1 at 0.3 eV, the lowest energy that is looked at, so no onset is given. A clear window, in which it stays under 1 just above the plasmon, is looked for only where the plasmon lies under 5 eV.", "At 633 nm, depending on the polarisation, the reflectance runs from 71 to 79%, a contrast of 8 points.", "Between 0.5 and 5 eV, a small sphere of it in water absorbs with its most prominent peak at 3.57 eV, where its cross-section for each volume is 108 μm² per μm³ and ε is −2.9 + 3.0i for the polarisation that absorbs most. The sphere's plasmon needs ε₁ near −3.5 and a small ε₂.", "From 0.39 eV to 0.64 eV, ε₁ is negative for one polarisation and positive for another, and that is the widest of several such stretches. But to count as hyperbolic it has to be larger in size than ε₂ in both, and no such range is 0.05 eV wide. Within that stretch it comes nearest at 0.49 eV, where ε is −74 + 59i along b and 22 + 79i at 53° from a."]}, "run_times": {"this_property": ["r²SCAN single point with independent-particle optics (5 atoms, 560 k-points, 280-point k-mesh for the optics, 81 bands, k·p interpolation between the k-points): 87 s on 4 vCPUs (AMD EPYC)."]}}